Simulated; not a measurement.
{"formula": "Ta3VCr8", "space_group": "P3m1", "property": "Bader charges", "method": {"name": "r²SCAN, with Bader's analysis of the density", "program": "our DFT code", "known_error": "In our tests on over 100 crystals, our DFT code's and VASP's mean charges of an element differed by 0.01 e in the median, and by about 0.3 e at most, in perchlorates, where our DFT code's match a calculation with all the electrons."}, "notes": ["Sites are numbered by element in the order of the structure's list, and are given only where an element's atoms differ by 0.05 e or more.", "A Bader charge is not an oxidation state: in a salt it's usually smaller, and in an alloy it also counts how the atoms share the space.", "Our own script averages the atoms' charges, and gives any maximum of the density on a bond between two like atoms of a non-metal or metalloid to those atoms.", "Electrons between the atoms, as in an electride, count as an atom's unless the density has a maximum there.", "The values leave out spin–orbit coupling.", "The remaining notes are on the crystal's structure and ground state.", "r²SCAN puts the magnetic metals Cr, Fe and Co too low in energy beside many of their compounds, so one that has been made can seem unstable, most of all where that element is among its competing phases."], "values": {"mean_charges_e": {"Ta": 0.71, "V": 0.88, "Cr": -0.37}, "charges_of_unlike_sites_e": {"Ta1": 0.68, "Ta2": 0.73, "Ta3": 0.71, "Cr1": -0.39, "Cr2": -0.43, "Cr3": -0.36, "Cr4": -0.37}, "mean_basin_volumes_Å3": {"Ta": 15.3, "V": 11.2, "Cr": 12.9}}, "structure": {"cell": {"a": 4.833, "c": 7.927}, "sites": [["Ta", "1a", 0, 0, 0], ["Ta", "1a", 0, 0, 0.3831], ["Ta", "1b", "1/3", "2/3", 0.5064], ["V", "1b", "1/3", "2/3", 0.8847], ["Cr", "1c", "2/3", "1/3", 0.4445], ["Cr", "1c", "2/3", "1/3", 0.942], ["Cr", "3d", 0.4963, 0.5037, 0.1904], ["Cr", "3d", 0.8365, 0.1635, 0.6962]], "relaxed_in": "r²SCAN", "starting_structure": "a calculated one from the Alexandria database"}, "ground_state": {"method": "r²SCAN", "program": "our DFT code", "energy_above_hull_meV_per_atom": 149, "magnetic_order": "none"}, "run_times": {"this_property": ["Our DFT code, r²SCAN single point with Bader charges (12 atoms, 700 k-points): 2.5 min on 4 vCPUs (Intel Xeon)."]}}